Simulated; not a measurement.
{"formula": "HgZnSe2", "space_group": "Cm", "property": "relaxed structure and formation energy", "method": {"name": "r²SCAN+rVV10", "program": "dft", "known_error": "On compounds with a large volume per atom in our tests, it missed measured formation enthalpies by 0.06 eV per atom and volumes by 1.7% on average. Its competing phases and elements may have used any of our builds. Put on one zero, their energies agreed within 0.13 meV per atom in nine of ten, but about one magnetic run in fifty ended in another state."}, "notes": ["A learned potential took the relaxation's first steps, and DFT finished it. No distortion of lower symmetry was looked for, except any that an order of spins or orbitals brings, so the crystal may be unstable against one.", "The values with spin–orbit coupling rest on a further run, with no atom moved. All the others leave it out.", "The hull is built from a list of measured and predicted phases of these elements, in the same method. Most of those were relaxed by a learned potential and then loosely by DFT, which in a few left the potential's cell as it was.", "A label such as Hg1 counts that element's sites, in the structure's order.", "The formation energy is relative to solid Hg, hcp Zn and trigonal Se."], "caution": "Some of these results are doubtful; see the notes after them.", "structure": {"cell": {"a": 13.765, "b": 4.132, "c": 7.256, "beta": 99.46}, "sites": [["Hg", "2a", 0, 0, 0], ["Hg", "2a", 0.2434, 0, 0.7274], ["Zn", "2a", 0.4919, 0, 0.4795], ["Zn", "2a", 0.7481, 0, 0.2386], ["Se", "2a", 0.1958, 0, 0.0671], ["Se", "2a", 0.4384, 0, 0.7828], ["Se", "2a", 0.6714, 0, 0.5196], ["Se", "2a", 0.9282, 0, 0.3168]], "relaxed_in": "r²SCAN+rVV10", "before_relaxation": {"source": "a calculated one from the Alexandria database", "space_group": "Cm", "cell": {"a": 14.03, "b": 4.211, "c": 7.382, "beta": 99.46}, "sites": [["Hg", "2a", 0, 0, 0], ["Hg", "2a", 0.243, 0, 0.7319], ["Zn", "2a", 0.4916, 0, 0.4817], ["Zn", "2a", 0.7482, 0, 0.2436], ["Se", "2a", 0.1952, 0, 0.0718], ["Se", "2a", 0.4376, 0, 0.7849], ["Se", "2a", 0.6712, 0, 0.5245], ["Se", "2a", 0.9283, 0, 0.3182]]}}, "values": {"formation_energy_eV_per_atom": -0.518, "energy_above_hull_meV_per_atom": 23, "cohesive_energy_eV_per_atom": 2.48, "band_gap_eV": 0.36, "gap_is_direct": true, "least_direct_gap_eV": 0.36, "density_g_per_cm3": 6.92, "volume_Å3_per_atom": 25.44, "magnetic_order": "none", "formation_energy_with_spin_orbit_eV_per_atom": -0.525, "band_gap_with_spin_orbit_eV": 0.29, "least_direct_gap_with_spin_orbit_eV": 0.29, "dimensions_of_bonding": 3, "is_polar": true, "nearest_neighbours_Å": {"Zn–Se": 2.43, "Hg–Se": 2.65}, "neighbours": {"Hg1 and Hg2": "4 Se at 2.65 to 2.66 Å [HgSe₄ tetrahedron, angles 102 to 114°]", "Zn1 and Zn2": "4 Se at 2.43 to 2.47 Å [ZnSe₄ tetrahedron, angles 107 to 114°]", "Se1 and Se3": "2 Zn at 2.44 to 2.46 Å and 2 Hg at 2.65 to 2.66 Å", "Se2": "1 Zn at 2.43 Å and 3 Hg at 2.65 Å", "Se4": "3 Zn (1 at 2.45 and 2 at 2.47 Å) and 1 Hg at 2.65 Å"}, "lowest_mixture_of_other_formulas": [{"formula": "HgSe", "space_group": "P3_221", "share_of_atoms": 0.5, "formation_energy_eV_per_atom": -0.254, "structure_is_from": "the Materials Project"}, {"formula": "ZnSe", "space_group": "F-43m", "share_of_atoms": 0.5, "formation_energy_eV_per_atom": -0.828, "structure_is_from": "the Materials Project"}], "energy_above_that_mixture_meV_per_atom": 23}, "notes_on_the_results": {"notes": ["With a gap as narrow as this crystal's, r²SCAN+rVV10 can put the wrong valley lowest, as it does in Ge.", "Through its 4 Se, each Hg shares corners with 5 Hg (Hg–Se–Hg 102 to 108°) and 7 Zn. Through its 4 Se, each Zn shares corners with 7 Hg and 5 Zn (Zn–Se–Zn 112 to 118°).", "Another structure of this formula, one from Alexandria in space group I-42d, lies 6 meV per atom below the crystal. That structure has a formation energy of −0.524 eV per atom and 25.4 Å³ per atom, and is listed with 8 atoms in its primitive cell. On its own mesh of k-points, that structure's gap is 0.4 eV in r²SCAN+rVV10 (a full calculation, which looks between those k-points, may find it up to 1 eV narrower, or closed).", "The HgSe in the mixture lies 24 meV per atom below its usual form, which is in space group F-43m (COD 9000047).", "No moments survive from a start with parallel spins.", "The band gap is direct, at Γ.", "Spin–orbit coupling changes the gap by at most a third, and on average narrows the direct gaps by under a third of the least one, so the bands are taken not to be inverted by it.", "In r²SCAN+rVV10, a gap as narrow as this crystal's is often half the real one, or less."]}, "run_times": {"relaxation_and_ground_state": ["The learned potential PET-MAD, first guess at the structure, which DFT may not use (8 atoms): 22 s on 4 vCPUs (AMD EPYC).", "r²SCAN+rVV10 single point, 6 runs (8 atoms): from 11 s (72 k-points, light settings) to 29 s (200 k-points) on 4 vCPUs (AMD EPYC), summing to 2.0 min.", "r²SCAN+rVV10 relaxation (8 atoms, 96 k-points, 5 steps): 15 s on 16 vCPUs (AMD EPYC).", "r²SCAN+rVV10 single point with band energies (8 atoms, 120 k-points, bands at 193 k-points): 13 s on 16 vCPUs (AMD EPYC).", "r²SCAN+rVV10 single point with band energies, 3 runs (8 atoms, 120 k-points): from 19 s (bands at 16 k-points) to 20 s (bands at 5 k-points) on 4 vCPUs (AMD EPYC), summing to 58 s.", "r²SCAN+rVV10+SOC single point with band energies, 2 runs (8 atoms, 72 k-points): 19 s (bands at 9 k-points) and 19 s (with a search for the band edges over many further k-points) on 16 vCPUs (AMD EPYC).", "Together these used 31 vCPU-minutes."]}}